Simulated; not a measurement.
{"formula": "PtSnSe4", "space_group": "P2/m", "property": "refractive index and optical absorption", "method": {"name": "r²SCAN+rVV10 by independent particles, moved to HSE06's gap, without excitons, local fields, phonons or spin–orbit coupling", "program": "dft", "known_error": "In our tests on 54 crystals with direct gaps over 1.2 eV, it missed the refractive index measured below the gap by 3% on average, while Abbe numbers were about a quarter too high, and absorption near the edge was often only half the measured."}, "notes": ["Local fields would lower the index and the absorption most for light polarised perpendicular to its layers. In our tests on four layered semiconductors, that index less the one within the layers was 0.2 to 0.6 too high, so a large birefringence may be half the real one, and a small one many times too small or of the wrong sign. If p, d or f levels of Pt form a band edge, spin–orbit coupling mixes them, which can brighten a weak or forbidden transition, though not one that parity forbids, and can shrink the spread between polarisations.", "The onsets share the error of HSE06's gap. In our tests on nine compounds of Pd, Pt or Ir without moments, none an oxide, fluoride or chloride, HSE06 missed the measured gap by 0.3 eV on average, either way."], "caution": "The crystal's structure or ground state is in some doubt; see the notes after the results.", "values": {"refractive_index_at_long_wavelengths": 3.67, "electronic_permittivity": 13.5, "refractive_index_at_589_nm": 4.4, "refractive_index_at_589_nm_by_polarisation": {"at 41° from c": 3.99, "along b": 4.56, "at 42° from a": 4.65}, "birefringence_at_long_wavelengths": 0.21, "birefringence_at_589_nm": 0.662, "abbe_number": null, "onset_of_direct_absorption_at_1_per_μm_eV": 1.29, "onset_above_band_gap_eV": 0.4, "onset_of_direct_absorption_at_10_per_μm_eV": 1.64, "direct_absorption_at_589_nm_per_μm": 23, "efficiency_of_an_ideal_solar_cell_0.5_μm_thick_by_direct_absorption_percent": 19.9}, "structure": {"cell": {"a": 6.519, "b": 3.78, "c": 5.784, "beta": 91.2}, "sites": [["Pt", "1a", 0, 0, 0], ["Sn", "1e", 0.5, 0.5, 0], ["Se", "2m", 0.3171, 0, 0.2601], ["Se", "2n", 0.1432, 0.5, 0.763]], "relaxed_in": "r²SCAN+rVV10", "starting_structure": "a calculated one from the Open Quantum Materials Database"}, "ground_state": {"method": "r²SCAN+rVV10", "program": "dft", "energy_above_hull_meV_per_atom": 13, "magnetic_order": "none"}, "notes_on_the_results": {"notes": ["Every transition is moved up by 0.30 eV, which makes the least direct gap 1.20 eV, as in HSE06. The band gap in HSE06 is 0.88 eV, and without phonons nothing is absorbed between the two.", "The transition across r²SCAN+rVV10's least direct gap, at Γ, is weak: its Kane energy 2|p|²/m is 0.83 eV, as a mean over polarisations. The first transition at that point whose mean Kane energy is 1 eV or more lies 0.97 eV higher.", "Some polarisation reaches 1 per μm at 1.21 eV, and at 1.43 eV all of them do, a spread of 0.22 eV. The first polarisation lies at 28° from c and the last along b, 90° apart.", "Up to 8 eV, the mean ε₂, smoothed by 0.1 eV, has a peak of 17 at 2.8 eV.", "Light of 589 nm lies above the direct gap, so the index there is the real part of a complex one, which we haven't tested and which can change fast with the wavelength. The mean index doesn't rise from 656 nm to 486, where it is 4.62 and 4.11, so it has no Abbe number.", "Sunlight (AM1.5G) offers 52.1 mA/cm² above the band gap of 0.88 eV, of which a film 500 nm thick on a mirror, with no reflection at its front, absorbs 36.7 by direct transitions. With only the radiative loss of a perfect absorber with that gap, a film's efficiency would be 19.9%. With so indirect a gap a real film also absorbs with a phonon's help, as silicon does, and could be far more efficient.", "The remaining notes are on the crystal's structure and ground state.", "The crystal's relaxation moved far from the starting structure.", "The crystal lies 13 meV per atom above another structure of this formula, one from our own calculations in space group P-1.", "At its size, the gap in r²SCAN+rVV10 is typically 20 to 40% too narrow, by our tests, and can be under half the real one."]}, "run_times": {"this_property": ["HSE06 single point with band energies (6 atoms, 96 k-points, bands at 4 k-points): 27 s on 16 vCPUs (AMD EPYC).", "HSE06 single point (6 atoms, 96 k-points): 43 s on 16 vCPUs (AMD EPYC).", "r²SCAN+rVV10 single point with independent-particle optics (6 atoms, 216 k-points, 80 bands, k·p interpolation between the k-points): 47 s on 4 vCPUs (AMD EPYC).", "r²SCAN+rVV10 single point with independent-particle optics (6 atoms, 216 k-points, 1 k-point for the optics, 15 empty bands): 23 s on 4 vCPUs (AMD EPYC).", "Together these used 23 vCPU-minutes."]}}